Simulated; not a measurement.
{"formula": "Cs8Sb2Se", "space_group": "Immm", "property": "Mössbauer parameters", "of": {"nucleus": "121Sb"}, "method": {"name": "r²SCAN+rVV10", "program": "dft", "known_error": "In our tests its isomer shifts missed 16 measured ones by 0.5 mm/s on average, and its quadrupole couplings missed 83 measured ones of various elements, three of them Sb's, by 10% in the median."}, "notes": ["The parameters are for atoms at rest. Velocities are for the γ ray of 37.13 keV. The coupling is eQVzz, for the ground level's tabulated quadrupole moment Q of −543 mb (Stone, IAEA, INDC(NDS)-0833, 2021).", "The isomer shift is against InSb, from the density at the nucleus by a straight line that is fitted to the measured shifts of 16 sites. In our tests that line put InSb itself at +0.47 mm/s, and not at zero. How well it ranks similar crystals hasn't been tested.", "Spin–orbit coupling is left out, which can move the gradients at and beside Sb. In our tests it moved some heavy elements' by next to nothing, and Bi's in Bi₂Se₃ by over half.", "The remaining notes are on the crystal's structure and ground state.", "Without spin–orbit coupling, a narrow gap in r²SCAN+rVV10 of a compound of Sb, Te, Hg or Tl can be too wide as well as too narrow."], "structure": {"cell": {"a": 6.332, "b": 8.668, "c": 19.121}, "sites": [["Cs", "4g", 0, 0.2556, 0], ["Cs", "4i", 0, 0, 0.1905], ["Cs", "8l", 0, 0.2435, 0.356], ["Sb", "4j", 0.5, 0, 0.3213], ["Se", "2b", 0, 0.5, 0.5]], "relaxed_in": "r²SCAN+rVV10", "starting_structure": "a calculated one from the Alexandria database"}, "values": {"sites": {"Sb": {"isomer_shift_mm_per_s": 0.87, "quadrupole_coupling_mm_per_s": 2.32, "Vzz_1e21_V_per_m2": -5.29, "asymmetry": 0.63, "Vzz_axis": "along a"}}}, "ground_state": {"method": "r²SCAN+rVV10", "program": "dft", "energy_above_hull_meV_per_atom": 14, "magnetic_order": "none"}, "notes_on_the_results": {"notes": ["By Löwdin's projections, Sb's valence shell holds 1.61 s and 3.89 p electrons, of which the p orbital along the axis of Vzz holds 1.30 electrons, and the two across it 1.29 each on average. These counts move charge from anions to cations, so they compare only between sites with like neighbours, and to about 0.03 electron. In our tests an imbalance of under 0.2 electron followed the gradient poorly. In a few test crystals an s electron was worth about −19 mm/s of shift, and a p electron +1."]}, "run_times": {"this_property": ["r²SCAN+rVV10 single point with electric field gradients (11 atoms, 72 k-points): 47 s on 4 vCPUs (Intel Xeon).", "r²SCAN+rVV10 single point (11 atoms, 72 k-points): 63 s on 4 vCPUs (Intel Xeon).", "Together these used 7.3 vCPU-minutes."]}}